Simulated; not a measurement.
{"material": "amorphous Si₅₉P₂₅Al₁₆ oxide", "family": "silicate glasses and oxynitrides", "design": {"base": "Si", "second": "P", "second_percent": 25, "third": "Al", "third_percent": 16, "fourth": null, "fourth_percent": 0, "nitrogen": 0}, "nominal_atomic_percent": {"Al": 5.25, "O": 67.16, "P": 8.21, "Si": 19.38}, "method": "One cell of this glass, which learned potentials quenched from the melt and DFT then relaxed. One cell's values scatter about the glass's. Springs kept the hot anions from pairing. So fast a quench leaves more disorder than a real glass has, and the composition may really crystallise or unmix. VASP then calculated the cells in r²SCAN+rVV10 at one k-point, without spin. A cell counts as relaxed if no force is over 0.15 eV/Å. A learned potential proposes how the ions follow a strain or a field, and directions in which it slides are pinned. That can leave one cell's modulus a fifth too high. The moduli are Voigt's averages, an upper bound. Neighbours are counted within 1.32 times the cation's usual distance to its three nearest anions, and their means are over the cations. The mean bond length averages each kind of bond's median. The formation energy is from the elements' crystals and molecules, whose runs had their own cutoff and k-meshes, with no correction. The electrons' responses are plain r²SCAN's. The spectrum is of independent electrons on a finer mesh, with the empty bands raised by HSE06's shift. Tauc's line is fitted where α is 30,000 to 200,000 per cm, and no gap is given where it ends well below the cells' lowest transitions. The index is at 633 nm, from ε∞ in a finite field, with that spectrum's dispersion.", "check_against_measurements": {"summary": "Against measurements on dense films and bulk glasses of oxides and oxynitrides, this method's mean error, and its root-mean-square error in a change, were: density 1% low and 5% (45 cases); Young's modulus 18% low and 21% (29 cases); index 1% high and 3% (34 cases); dielectric constant κ 3% low and 37% (76 cases); Tauc gap 13% low and 23% (31 cases, and 1 with no value). Over amorphous materials of all sorts, they were 1% high and 2% for 50 bond lengths, and 1% high and 13% for 53 coordination numbers. No formation energy or thermal conductivity was compared.", "properties": {"density": {"bar": "met", "least_change_taken_as_resolved": "12%"}, "Young's modulus": {"bar": "missed, with an error in a change of 21% (23% among films), against a bar of 11% and 64% for predicting no change", "least_change_taken_as_resolved": "26%"}, "refractive index": {"bar": "missed, with an error in a change of 4.1% among films, against a bar of 3.5% and 19% for predicting no change", "least_change_taken_as_resolved": "7%"}, "dielectric constant κ": {"bar": "missed, with an error in a change of 37% (45% among films), against a bar of 15% and 90% for predicting no change", "least_change_taken_as_resolved": "57%"}, "Tauc gap": {"bar": "missed, with an error in a change of 23%, against a bar of 9% and 39% for predicting no change", "least_change_taken_as_resolved": "26%"}, "mean bond length": {"bar": "missed, with an error in a change of 2.7% among films, against a bar of 2% and 22% for predicting no change", "least_change_taken_as_resolved": "4%"}, "mean coordination number": {"bar": "missed, with an error in a change of 13% (15% among films), against a bar of 10% and 69% for predicting no change", "least_change_taken_as_resolved": "17%"}}}, "atoms_in_the_cell": {"Al": 6, "O": 67, "P": 8, "Si": 19}, "density_g_per_cm3": 2.297, "youngs_modulus_gpa": 60.678, "mean_coordination": 4.03, "mean_bond_length_angstrom": 1.624, "formation_energy_ev_per_atom": -2.82, "bulk_modulus_gpa": 38.321, "shear_modulus_gpa": 24.544, "failures": [], "structure_from_the_learned_potential": {"cubic_cell_side_angstrom": 11.328, "positions_angstrom": {"Al": [[0.181, 7.177, 6.882], [3.636, 3.656, 2.152], [4.96, 9.001, 5.242], [0.409, 9.841, 2.687], [4.241, 1.235, 10.352], [6.616, 4.061, 8.744]], "O": [[1.03, 0.833, 9.157], [8.896, 3.103, 0.168], [4.984, 11.253, 1.657], [3.641, 3.174, 5.629], [2.871, 0.702, 0.025], [9.965, 10.294, 2.359], [10.735, 8.289, 3.315], [2.611, 6.881, 0.874], [3.028, 5.672, 5.859], [6.865, 2.621, 4.737], [3.809, 8.92, 1.819], [4.451, 4.656, 0.92], [2.931, 10.62, 7.919], [7.406, 10.482, 8.6], [10.127, 2.242, 9.41], [0.384, 1.659, 0.162], [8.746, 8.139, 1.757], [11.141, 0.286, 4.476], [7.34, 7.301, 11.073], [6.227, 8.186, 8.868], [5.494, 1.801, 0.066], [4.35, 0.731, 6.277], [1.366, 9.03, 1.472], [5.329, 4.063, 9.96], [3.004, 4.866, 10.267], [0.536, 10.599, 7.181], [8.38, 0.852, 10.436], [2.411, 1.247, 4.39], [8.075, 4.529, 6.034], [3.345, 4.705, 3.482], [7.807, 2.884, 9.166], [9.078, 2.789, 3.283], [6.055, 3.477, 7.219], [1.649, 6.665, 7.733], [5.388, 9.837, 6.974], [9.918, 10.444, 9.085], [4.969, 0.368, 8.992], [9.982, 2.244, 5.561], [1.553, 9.75, 4.085], [8.424, 0.548, 4.383], [7.12, 5.714, 8.932], [5.165, 9.965, 3.856], [3.293, 8.55, 5.437], [8.693, 6.788, 5.011], [10.5, 8.471, 7.425], [2.233, 2.756, 1.631], [1.944, 1.529, 6.874], [8.396, 9.094, 4.048], [4.188, 6.375, 7.99], [0.974, 7.66, 5.383], [7.803, 8.738, 6.686], [6.181, 7.8, 5.029], [4.782, 2.44, 2.579], [1.07, 3.452, 9.611], [0.25, 2.698, 3.678], [7.086, 1.385, 2.275], [6.363, 9.051, 1.565], [5.526, 4.853, 5.061], [2.581, 4.37, 7.875], [9.508, 10.95, 6.531], [1.128, 0.44, 2.278], [2.356, 7.543, 3.304], [8.192, 9.735, 11.035], [10.228, 4.592, 4.559], [5.026, 6.445, 10.559], [10.418, 5.827, 6.775], [3.359, 2.498, 9.355]], "P": [[9.443, 8.937, 2.887], [2.519, 8.043, 1.739], [2.54, 3.746, 9.282], [8.752, 2.378, 10.24], [2.022, 8.389, 4.591], [4.525, 5.017, 10.804], [2.933, 5.921, 7.395], [10.208, 3.108, 4.269]], "Si": [[9.749, 0.575, 5.286], [6.762, 9.249, 7.811], [3.922, 4.616, 4.94], [0.292, 2.013, 9.941], [5.571, 1.439, 1.625], [7.738, 8.063, 5.194], [7.734, 1.827, 3.647], [7.597, 8.584, 0.66], [6.457, 6.866, 9.785], [1.78, 1.383, 0.965], [6.599, 3.859, 5.779], [5.103, 9.799, 2.272], [8.481, 10.71, 9.796], [9.321, 5.476, 5.702], [1.625, 0.237, 7.802], [10.409, 10.04, 7.585], [3.136, 1.691, 5.777], [4.438, 11.129, 7.615], [0.965, 1.184, 3.739]]}}, "structure_relaxed_by_dft": {"cubic_cell_side_angstrom": 11.337, "positions_angstrom": {"Al": [[0.19, 7.179, 6.873], [3.63, 3.662, 2.154], [4.969, 9.018, 5.249], [0.421, 9.852, 2.684], [4.241, 1.237, 10.353], [6.622, 4.061, 8.754]], "O": [[1.022, 0.846, 9.163], [8.862, 3.09, 0.18], [4.97, 11.267, 1.652], [3.652, 3.177, 5.635], [2.868, 0.707, 0.015], [9.984, 10.304, 2.373], [10.754, 8.29, 3.305], [2.612, 6.87, 0.901], [3.041, 5.672, 5.873], [6.868, 2.627, 4.741], [3.84, 8.903, 1.79], [4.445, 4.65, 0.917], [2.928, 10.634, 7.921], [7.4, 10.484, 8.615], [10.13, 2.264, 9.446], [0.377, 1.647, 0.174], [8.762, 8.16, 1.759], [11.144, 0.286, 4.479], [7.332, 7.319, 11.087], [6.216, 8.185, 8.868], [5.488, 1.809, 0.064], [4.349, 0.721, 6.269], [1.398, 9.04, 1.485], [5.343, 4.065, 9.976], [3.022, 4.863, 10.266], [0.531, 10.624, 7.179], [8.384, 0.854, 10.426], [2.407, 1.253, 4.392], [8.082, 4.532, 6.042], [3.351, 4.71, 3.486], [7.817, 2.893, 9.175], [9.079, 2.785, 3.285], [6.06, 3.475, 7.23], [1.661, 6.675, 7.722], [5.388, 9.843, 6.979], [9.923, 10.446, 9.079], [4.966, 0.369, 8.996], [9.984, 2.243, 5.558], [1.547, 9.763, 4.095], [8.42, 0.547, 4.382], [7.118, 5.716, 8.945], [5.156, 9.975, 3.854], [3.297, 8.585, 5.449], [8.71, 6.795, 5.019], [10.515, 8.478, 7.398], [2.234, 2.753, 1.632], [1.954, 1.539, 6.883], [8.424, 9.097, 4.054], [4.188, 6.347, 8.016], [0.993, 7.661, 5.378], [7.804, 8.746, 6.693], [6.187, 7.814, 5.024], [4.771, 2.442, 2.581], [1.083, 3.453, 9.651], [0.238, 2.694, 3.676], [7.076, 1.384, 2.276], [6.387, 9.087, 1.57], [5.534, 4.864, 5.07], [2.557, 4.373, 7.886], [9.507, 10.954, 6.531], [1.132, 0.428, 2.282], [2.399, 7.576, 3.317], [8.219, 9.743, 11.044], [10.224, 4.584, 4.563], [5.027, 6.44, 10.571], [10.439, 5.824, 6.775], [3.368, 2.505, 9.357]], "P": [[9.464, 8.945, 2.891], [2.542, 8.045, 1.747], [2.541, 3.743, 9.287], [8.746, 2.378, 10.253], [2.033, 8.41, 4.603], [4.533, 5.011, 10.815], [2.937, 5.917, 7.405], [10.207, 3.104, 4.267]], "Si": [[9.746, 0.571, 5.286], [6.76, 9.254, 7.817], [3.93, 4.619, 4.945], [0.286, 2.017, 9.963], [5.564, 1.443, 1.624], [7.749, 8.069, 5.197], [7.728, 1.827, 3.647], [7.612, 8.603, 0.663], [6.456, 6.874, 9.793], [1.78, 1.377, 0.969], [6.605, 3.861, 5.788], [5.107, 9.811, 2.267], [8.491, 10.716, 9.798], [9.33, 5.477, 5.709], [1.621, 0.245, 7.81], [10.418, 10.046, 7.578], [3.14, 1.696, 5.777], [4.439, 11.137, 7.616], [0.96, 1.182, 3.74]]}}, "run_times": ["melt and quench on the learned potential PET-MAD-S 1.6 (with VASP's single points, to correct its pressure), 4 runs (100 to 104 atoms): 4,002 to 9,952 s each on 4 vCPUs (AMD EPYC, Intel Xeon).", "r²SCAN+rVV10 relaxation in VASP, 6 runs (98 to 104 atoms): 297 to 533 s each on 16 vCPUs (AMD EPYC, Intel Xeon).", "melt and quench on the learned potential PET-MAD-S 1.6, 2 runs (98 to 104 atoms): 4,109 to 7,243 s each on 4 vCPUs (AMD EPYC, Intel Xeon).", "r²SCAN response to a field in VASP, 3 runs (103 to 104 atoms): 1,157 to 1,673 s each on 16 vCPUs (AMD EPYC).", "r²SCAN response to a field in VASP (again, by damped steps, as the Born charges had missed their sum rule), 2 runs (103 to 104 atoms): 1,020 to 2,982 s each on 16 vCPUs (AMD EPYC).", "r²SCAN+rVV10 force constants in VASP, 3 runs (103 to 104 atoms): 464 to 1,005 s each on 16 vCPUs (AMD EPYC).", "r²SCAN+rVV10 elastic constants in VASP, 5 runs (98 to 104 atoms): 850 to 1,082 s each on 16 vCPUs (AMD EPYC, Intel Xeon).", "HSE06 levels in VASP, 3 runs (103 to 104 atoms): 134 to 196 s each on 16 vCPUs (AMD EPYC, Intel Xeon).", "r²SCAN optical spectrum in VASP, 3 runs (103 to 104 atoms): 366 to 651 s each on 16 vCPUs (AMD EPYC, Intel Xeon)."]}